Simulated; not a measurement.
{"formula": "GaAlAs2", "space_group": "R3m", "property": "surface energy and band edges", "of": {"face": "(0 0 0 1)", "terminations": ["half a plane of Ga, with As at 2.46 Å beneath it as cut", "half a plane of Ga, with As at 0.83 Å beneath it as cut"]}, "method": {"name": "r²SCAN on a slab", "program": "dft"}, "notes": ["The cut leaves half of one plane on each side, and a face that ends in a whole plane can have very different values.", "The cut breaks 14.3 Ga–As (2.46 Å) bonds per nm², for the two new faces together.", "The slab's two sides differ, so its energy and stress are their means, and any pair of numbers is in the order of the terminations.", "The slab is bare and stoichiometric. A learned potential (PET-OMat) chose its cut.", "The remaining notes are on the crystal's structure and ground state.", "The gap in r²SCAN is typically 20 to 30% too narrow, by our tests."], "caution": "Some of these results are doubtful; see the notes after them.", "structure": {"cell": {"a": 4.012, "c": 19.652}, "sites": [["Ga", "3a", 0, 0, 0], ["Al", "3a", 0, 0, 0.4995], ["As", "3a", 0, 0, 0.125], ["As", "3a", 0, 0, 0.6247]], "relaxed_in": "r²SCAN", "starting_structure": "a calculated one from the Materials Project", "slab": {"atoms": 24, "thickness_A": 19.7, "surface_cell": {"a": 4.01, "b": 6.95, "gamma": 90.0}}}, "values": {"mean_surface_energy_J_per_m2": null, "ionisation_energy_eV": null, "electron_affinity_eV": null}, "ground_state": {"method": "r²SCAN", "program": "dft", "energy_above_hull_meV_per_atom": 3, "magnetic_order": "none"}, "notes_on_the_results": {"notes": ["As cut, the slab has an electric field inside, from a polar cut or from charge that passes between its sides, and it wasn't relaxed. Another termination of this face needn't have one. Such a field tilts a slab's levels, and makes its energy depend on its thickness. So its figures are unreliable, and none is given as a value."], "on_the_method": {"known_error": "None applies, since it gives no value."}}, "run_times": {"this_property": ["The learned potential PET-OMat, first guess at the structure, which DFT may not use (4 atoms): 10 s on 4 vCPUs (AMD EPYC).", "The learned potential PET-OMat, screening and relaxations of candidate slabs, 5 runs (at most 128 atoms): from 26 s (1 face) to 2.5 min (12 faces) on 16 vCPUs (AMD EPYC), summing to 5.5 min.", "r²SCAN relaxation in a fixed cell, 4 runs (cell with vacuum): from 25 s (28 atoms, 8 k-points, 4 steps) to 37 s (40 atoms, 9 k-points, 5 steps) on 16 vCPUs (AMD EPYC), summing to 1.9 min.", "r²SCAN single point, 15 runs: from 7 s (4 atoms, 108 k-points) to 1.7 min (4 atoms, 2,450 k-points) on 4 vCPUs (AMD EPYC), summing to 6.7 min.", "r²SCAN single point, 12 runs: from 22 s (40 atoms, 9 k-points, cell with vacuum) to 2.7 min (56 atoms, 56 k-points, cell with vacuum) on 16 vCPUs (AMD EPYC), summing to 10 min.", "r²SCAN single point with band energies, 2 runs (40 atoms, cell with vacuum): 40 s (9 k-points, bands at 20 k-points) and 71 s (10 k-points, bands at 21 k-points) on 16 vCPUs (AMD EPYC).", "r²SCAN single point with band energies, 2 runs (4 atoms, bands at 1 k-point): 4 s (108 k-points) and 5 s (196 k-points) on 4 vCPUs (AMD EPYC).", "HSE06 single point with band energies (4 atoms, 196 k-points, bands at 1 k-point): 49 s on 16 vCPUs (Intel Xeon).", "HSE06 single point, 2 runs (28 atoms, cell with vacuum): 4.0 min (4 k-points) and 6.0 min (6 k-points) on 16 vCPUs (AMD EPYC).", "Together these used 8.5 vCPU-hours.", "These runs were for 7 cuts of its faces together."]}}